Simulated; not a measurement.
{"formula": "C16H32Co3N6O16S2", "space_group": "P-1", "property": "magnetic ground state among collinear orders", "method": {"name": "r²SCAN+rVV10", "program": "dft", "known_error": "On insulators without a U in our tests, it told rightly whether a magnet has a net moment or is an antiferromagnet in 124 of 135, missed measured ordered moments by 0.4 μB on average, and gave an order to 9 of 22 that really have none. Its competing phases and elements may have used any of our builds. Put on one zero, their energies agreed within 0.13 meV per atom in nine of ten, but about one magnetic run in fifty ended in another state."}, "notes": ["The moments are spins alone, and a site's is that within a sphere whose radius is about 0.4 of its atom's shortest bond.", "A label such as N2 counts that element's sites, in the structure's order.", "Without a U, the gap in r²SCAN+rVV10 of a compound with moments on an open d shell can be several times too narrow."], "caution": "Some of these results are doubtful; see the notes after them.", "structure": {"cell": {"a": 8.357, "b": 9.281, "c": 9.411, "alpha": 71.82, "beta": 64.48, "gamma": 89.43}, "sites": [["N", "2i", 0.0834, 0.7428, 0.6596], ["N", "2i", 0.2187, 0.883, 0.8303], ["N", "2i", 0.2313, 0.0929, 0.9948], ["H", "2i", -0.0127, 0.9462, 0.691], ["H", "2i", 0.0213, 0.2878, 0.3609], ["H", "2i", 0.0556, 0.5379, 0.845], ["H", "2i", 0.0846, 0.3312, 0.0836], ["H", "2i", 0.1487, 0.6624, 1.0082], ["H", "2i", 0.1475, 0.9631, 0.4852], ["H", "2i", 0.194, 0.7088, 0.5761], ["H", "2i", 0.2423, 0.2039, 0.9884], ["H", "2i", 0.2346, 0.0272, 0.1031], ["H", "2i", 0.2865, 0.0784, 0.6145], ["H", "2i", 0.318, 0.6786, 0.8059], ["H", "2i", 0.3583, 0.8377, 0.974], ["H", "2i", 0.3837, 0.9141, 0.5764], ["H", "2i", 0.3997, 0.1623, 0.7379], ["H", "2i", 0.4989, 0.8981, 0.7559], ["H", "2i", 0.5158, 0.1081, 0.8583], ["Co", "1a", 0, 0, 0], ["Co", "2i", 0.3085, 0.4828, 0.3298], ["C", "2i", 0.0509, 0.6581, 0.8341], ["C", "2i", 0.1124, 0.9115, 0.6175], ["C", "2i", 0.1902, 0.7145, 0.8743], ["C", "2i", 0.2621, 0.954, 0.6518], ["C", "2i", 0.3768, 0.9182, 0.853], ["C", "2i", 0.3928, 0.0796, 0.8526], ["C", "2i", 0.4356, 0.4319, 0.0152], ["C", "2i", 0.4586, 0.5705, 0.5158], ["O", "2i", 0.0487, 0.2003, 0.7972], ["O", "2i", 0.1059, 0.3095, 0.5084], ["O", "2i", 0.1093, 0.5944, 0.2797], ["O", "2i", 0.1769, 0.8439, 0.2903], ["O", "2i", 0.3155, 0.369, 0.1622], ["O", "2i", 0.3378, 0.6063, 0.4694], ["O", "2i", 0.461, 0.3958, 0.8895], ["O", "2i", 0.4848, 0.3611, 0.4163], ["S", "2i", 0.0358, 0.7332, 0.3145]], "relaxed_in": "r²SCAN+rVV10", "starting_structure": "a measured one from the Crystallography Open Database"}, "values": {"magnetic_order": "antiferromagnetic", "kind_of_order_is_decided_in_this_method": true, "net_moment_μB_per_formula_unit": 0.0, "site_moments_μB": {"N2": [0.04, -0.04], "Co1": [2.56, -2.56], "Co2": [2.58, -2.58], "O2": [0.03, -0.03], "O7": [0.03, -0.03]}, "list_of_orders": [{"order": "the ground state's order (spins opposed in all of the Co2–Co2 pairs at 4.83 Å, all at 5.49 Å, all at 5.53 Å and none of the Co1–Co2 pairs at 5.92 Å)", "energy_meV_per_magnetic_atom": -8.8}, {"order": "spins opposed in none of the Co2–Co2 pairs at 4.83 Å, all at 5.49 Å, all at 5.53 Å and all of the Co1–Co2 pairs at 5.92 Å", "energy_meV_per_magnetic_atom": -8.4}, {"order": "spins opposed in all of the Co2–Co2 pairs at 4.83 Å, all at 5.49 Å, all at 5.53 Å and half of the Co1–Co2 pairs at 5.92 Å", "energy_meV_per_magnetic_atom": -7.7}, {"order": "parallel spins", "energy_meV_per_magnetic_atom": 0}]}, "ground_state": {"method": "r²SCAN+rVV10", "program": "dft", "energy_above_hull_meV_per_atom": 156}, "notes_on_the_results": {"notes": ["By their coarse meshes of k-points, the list's energies can be several meV off.", "Spins are opposed in all of the Co2–Co2 pairs at 4.83 Å and in all at 5.49 Å.", "This is the lowest state found from 18 collinear starts. The list's distances and energies, per Co, are from rougher runs with fewer k-points, on the structure relaxed from parallel spins. With the full k-points, and relaxed only where that promised a gain, this state lies 8.8 meV per Co below parallel spins. Relaxing this order promised next to no gain, so its structure is the one to which the parallel start relaxed. The list leaves out further states, from −7.1 up."]}}